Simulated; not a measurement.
{"material": "amorphous La₀.₅Sc₀.₅O₁.₂₉N₀.₁₄ on GaN", "family": "amorphous insulators on GaN and silicon carbide", "design": {"channel": "GaN", "host": "Sc", "guest": "La", "share": 0.5, "nitrogen": 0.1}, "what": "one periodic stack of amorphous La₀.₅Sc₀.₅O₁.₂₉N₀.₁₄ and GaN(0001), with two interfaces", "formula": "Ga120La21Sc21H18N126O63", "method": "Quenched from the melt with the learned potential PET-MAD, and partly relaxed in r²SCAN with the channel's inner planes held. The barriers use this stack's line-up, HSE06 edges for the channel, and dielectric-dependent PBE0 edges for the vibrating glass. The channel is two mirrored halves, whose backs are capped with hydrogen and face each other across a gap.", "check_against_measurements": {"summary": "Barriers for holes were compared with 18 photoemission values from three groups, mostly of simple oxides on GaN. A change of insulator within one group's values was 0.63 eV off, against 1.03 eV for predicting no change, but among the metal oxides alone it was hardly better than predicting no change. Barriers for electrons failed the same check (1.6 eV off, no better than no change), and oxynitrides, the interface's own dipole and the other properties are unchecked.", "properties": {"barrier for holes": {"bar": "missed, with an error in a change of 0.63 eV, where 0.5 was allowed and predicting no change gives 1.03", "least_change_taken_as_resolved": "0.65 eV"}}, "failed": {"barrier for electrons": "an error in a change of 1.63 eV, against a bar of 0.50 and 1.60 for predicting no change"}}, "known_limit": "Against 12 measured cases on GaN and SiC, ten of this method's conduction edges were within about 0.8 eV, as often high as low. MgO's was about 3 eV too low, and that of an oxide of Al and Ti 1.5 eV too high. So a change in the barrier for electrons between insulators was no better than predicting none.", "caveats": ["By our own rule, a cell is partly crystallised if its cations' strongest Bragg peak is over half a perfect crystal's. Glassy ones have 0.15 to 0.4 of it, and some lie between.", "The hybrid's gaps of these glasses can miss those of real films by about 2 eV either way. Silica's is 9.9 eV against a measured 8.9 (Afanas'ev and Stesmans, 2000), and MgO's barriers on GaN are 2.3 eV for holes and 0.1 for electrons, against a measured 1.2 and 2.8 (Supardan and colleagues, 2019)."], "against_photoemission": "This very pair wasn't compared. In the check's La₂O₃ on GaN, the barrier for holes is 0.97 eV below one group's measured value. Nitrogen moves the valence edge, and this design may miss by another amount.", "quench_ps": 13.8, "partly_crystallised": false, "strongest_bragg_peak_of_the_cations": 0.339, "barriers_ev": {"electrons": 1.278, "holes": 0.004}, "r2scan_gap_at_one_k_point_ev": 1.849, "largest_force_left_ev_angstrom": 0.516, "structure_from_learned_potential": {"lattice_angstrom": [[9.567, 5.524, 0.0], [-9.567, 5.524, 0.0], [0.0, 0.0, 47.627]], "sites_fractional": [["Ga", 0.0013, 0.5038, 0.59], ["Ga", 0.1733, 0.8342, 0.5923], ["Ga", 0.0008, 0.0032, 0.5817], ["Ga", 0.1691, 0.3371, 0.5896], ["Ga", 0.3366, 0.6695, 0.5892], ["Ga", 0.3391, 0.1673, 0.5898], ["Ga", 0.4979, 0.4968, 0.5845], ["Ga", 0.6718, 0.834, 0.5925], ["Ga", 0.5051, 0.0011, 0.5902], ["Ga", 0.6676, 0.3346, 0.586], ["Ga", 0.8369, 0.6702, 0.5884], ["Ga", 0.8329, 0.1699, 0.5915], ["N", 0.1689, 0.6692, 0.5764], ["N", 0.3357, 0.9976, 0.5766], ["N", 0.1705, 0.1702, 0.5764], ["N", 0.3315, 0.5017, 0.5747], ["N", 0.5067, 0.8349, 0.5768], ["N", 0.4979, 0.3299, 0.5733], ["N", 0.6697, 0.6697, 0.5759], ["N", 0.8331, 0.0018, 0.5759], ["N", 0.6675, 0.1662, 0.5754], ["N", 0.8374, 0.5047, 0.575], ["N", 0.0068, 0.8369, 0.5768], ["N", 0.0015, 0.3358, 0.5765], ["Ga", 0.1669, 0.6669, 0.5351], ["Ga", 0.3338, 0.9991, 0.5353], ["Ga", 0.1696, 0.1695, 0.5341], ["Ga", 0.3322, 0.5005, 0.534], ["Ga", 0.5012, 0.8337, 0.5353], ["Ga", 0.4995, 0.3321, 0.5333], ["Ga", 0.6676, 0.6684, 0.5345], ["Ga", 0.8306, 0.0002, 0.5343], ["Ga", 0.6665, 0.1657, 0.5346], ["Ga", 0.8344, 0.5004, 0.5342], ["Ga", 0.0016, 0.832, 0.5341], ["Ga", 0.9997, 0.3336, 0.5353], ["N", 0.0, 0.5, 0.5211], ["N", 0.1667, 0.8333, 0.5211], ["N", 0.0, 0.0, 0.5211], ["N", 0.1667, 0.3333, 0.5211], ["N", 0.3333, 0.6667, 0.5211], ["N", 0.3333, 0.1667, 0.5211], ["N", 0.5, 0.5, 0.5211], ["N", 0.6667, 0.8333, 0.5211], ["N", 0.5, 0.0, 0.5211], ["N", 0.6667, 0.3333, 0.5211], ["N", 0.8333, 0.6667, 0.5211], ["N", 0.8333, 0.1667, 0.5211], ["Ga", 0.0, 0.5, 0.48], ["Ga", 0.1667, 0.8333, 0.48], ["Ga", 0.0, 0.0, 0.48], ["Ga", 0.1667, 0.3333, 0.48], ["Ga", 0.3333, 0.6667, 0.48], ["Ga", 0.3333, 0.1667, 0.48], ["Ga", 0.5, 0.5, 0.48], ["Ga", 0.6667, 0.8333, 0.48], ["Ga", 0.5, 0.0, 0.48], ["Ga", 0.6667, 0.3333, 0.48], ["Ga", 0.8333, 0.6667, 0.48], ["Ga", 0.8333, 0.1667, 0.48], ["N", 0.1667, 0.6667, 0.4666], ["N", 0.3333, 1.0, 0.4666], ["N", 0.1667, 0.1667, 0.4666], ["N", 0.3333, 0.5, 0.4666], ["N", 0.5, 0.8333, 0.4666], ["N", 0.5, 0.3333, 0.4666], ["N", 0.6667, 0.6667, 0.4666], ["N", 0.8333, 1.0, 0.4666], ["N", 0.6667, 0.1667, 0.4666], ["N", 0.8333, 0.5, 0.4666], ["N", 0.0, 0.8333, 0.4666], ["N", 1.0, 0.3333, 0.4666], ["Ga", 0.1667, 0.6667, 0.4255], ["Ga", 0.3333, 1.0, 0.4255], ["Ga", 0.1667, 0.1667, 0.4255], ["Ga", 0.3333, 0.5, 0.4255], ["Ga", 0.5, 0.8333, 0.4255], ["Ga", 0.5, 0.3333, 0.4255], ["Ga", 0.6667, 0.6667, 0.4255], ["Ga", 0.8333, 1.0, 0.4255], ["Ga", 0.6667, 0.1667, 0.4255], ["Ga", 0.8333, 0.5, 0.4255], ["Ga", 0.0, 0.8333, 0.4255], ["Ga", 1.0, 0.3333, 0.4255], ["N", 0.0, 0.5, 0.4121], ["N", 0.1667, 0.8333, 0.4121], ["N", 0.0, 0.0, 0.4121], ["N", 0.1667, 0.3333, 0.4121], ["N", 0.3333, 0.6667, 0.4121], ["N", 0.3333, 0.1667, 0.4121], ["N", 0.5, 0.5, 0.4121], ["N", 0.6667, 0.8333, 0.4121], ["N", 0.5, 0.0, 0.4121], ["N", 0.6667, 0.3333, 0.4121], ["N", 0.8333, 0.6667, 0.4121], ["N", 0.8333, 0.1667, 0.4121], ["Ga", 0.0, 0.5, 0.371], ["Ga", 0.1667, 0.8333, 0.371], ["Ga", 0.0, 0.0, 0.371], ["Ga", 0.1667, 0.3333, 0.371], ["Ga", 0.3333, 0.6667, 0.371], ["Ga", 0.3333, 0.1667, 0.371], ["Ga", 0.5, 0.5, 0.371], ["Ga", 0.6667, 0.8333, 0.371], ["Ga", 0.5, 0.0, 0.371], ["Ga", 0.6667, 0.3333, 0.371], ["Ga", 0.8333, 0.6667, 0.371], ["Ga", 0.8333, 0.1667, 0.371], ["N", 0.1667, 0.6667, 0.3575], ["N", 0.3333, 1.0, 0.3575], ["N", 0.1667, 0.1667, 0.3575], ["N", 0.3333, 0.5, 0.3575], ["N", 0.5, 0.8333, 0.3575], ["N", 0.5, 0.3333, 0.3575], ["N", 0.6667, 0.6667, 0.3575], ["N", 0.8333, 1.0, 0.3575], ["N", 0.6667, 0.1667, 0.3575], ["N", 0.8333, 0.5, 0.3575], ["N", 0.0, 0.8333, 0.3575], ["N", 1.0, 0.3333, 0.3575], ["H", 0.3333, 1.0, 0.3361], ["H", 0.1667, 0.1667, 0.3361], ["H", 0.3333, 0.5, 0.3361], ["H", 0.5, 0.8333, 0.3361], ["H", 0.6667, 0.6667, 0.3361], ["H", 0.6667, 0.1667, 0.3361], ["H", 0.8333, 0.5, 0.3361], ["H", 0.0, 0.8333, 0.3361], ["H", 1.0, 0.3333, 0.3361], ["Ga", 0.998, 0.4929, 0.9981], ["Ga", 0.163, 0.829, 0.999], ["Ga", 0.9836, 0.9854, 0.9992], ["Ga", 0.171, 0.3311, 0.9979], ["Ga", 0.3384, 0.6677, 0.0061], ["Ga", 0.3338, 0.1683, 0.9994], ["Ga", 0.5212, 0.501, 0.0005], ["Ga", 0.653, 0.8244, 0.9973], ["Ga", 0.4947, 0.0037, 0.0005], ["Ga", 0.6659, 0.346, 0.0017], ["Ga", 0.8193, 0.6438, 0.0036], ["Ga", 0.8305, 0.1644, 0.9986], ["N", 0.1659, 0.6613, 0.0122], ["N", 0.3248, 0.9974, 0.0135], ["N", 0.159, 0.1576, 0.0114], ["N", 0.3428, 0.4998, 0.0115], ["N", 0.4984, 0.8384, 0.0144], ["N", 0.4922, 0.3272, 0.0162], ["N", 0.6691, 0.6729, 0.0156], ["N", 0.8206, 0.9939, 0.0127], ["N", 0.6653, 0.1724, 0.012], ["N", 0.842, 0.494, 0.0163], ["N", 0.9918, 0.8207, 0.0123], ["N", 0.0035, 0.3305, 0.012], ["Ga", 0.1646, 0.6659, 0.0546], ["Ga", 0.3323, 0.0002, 0.0544], ["Ga", 0.1658, 0.1651, 0.0534], ["Ga", 0.3345, 0.4979, 0.0546], ["Ga", 0.5022, 0.8357, 0.0554], ["Ga", 0.4987, 0.332, 0.0559], ["Ga", 0.6668, 0.6684, 0.0556], ["Ga", 0.8312, 0.999, 0.0537], ["Ga", 0.6672, 0.1679, 0.0539], ["Ga", 0.8347, 0.499, 0.0561], ["Ga", 0.9992, 0.8324, 0.0541], ["Ga", 0.0003, 0.3329, 0.0535], ["N", 0.0, 0.5, 0.068], ["N", 0.1667, 0.8333, 0.068], ["N", 0.0, 0.0, 0.068], ["N", 0.1667, 0.3333, 0.068], ["N", 0.3333, 0.6667, 0.068], ["N", 0.3333, 0.1667, 0.068], ["N", 0.5, 0.5, 0.068], ["N", 0.6667, 0.8333, 0.068], ["N", 0.5, 0.0, 0.068], ["N", 0.6667, 0.3333, 0.068], ["N", 0.8333, 0.6667, 0.068], ["N", 0.8333, 0.1667, 0.068], ["Ga", 0.0, 0.5, 0.1091], ["Ga", 0.1667, 0.8333, 0.1091], ["Ga", 0.0, 0.0, 0.1091], ["Ga", 0.1667, 0.3333, 0.1091], ["Ga", 0.3333, 0.6667, 0.1091], ["Ga", 0.3333, 0.1667, 0.1091], ["Ga", 0.5, 0.5, 0.1091], ["Ga", 0.6667, 0.8333, 0.1091], ["Ga", 0.5, 0.0, 0.1091], ["Ga", 0.6667, 0.3333, 0.1091], ["Ga", 0.8333, 0.6667, 0.1091], ["Ga", 0.8333, 0.1667, 0.1091], ["N", 0.1667, 0.6667, 0.1225], ["N", 0.3333, 1.0, 0.1225], ["N", 0.1667, 0.1667, 0.1225], ["N", 0.3333, 0.5, 0.1225], ["N", 0.5, 0.8333, 0.1225], ["N", 0.5, 0.3333, 0.1225], ["N", 0.6667, 0.6667, 0.1225], ["N", 0.8333, 1.0, 0.1225], ["N", 0.6667, 0.1667, 0.1225], ["N", 0.8333, 0.5, 0.1225], ["N", 0.0, 0.8333, 0.1225], ["N", 1.0, 0.3333, 0.1225], ["Ga", 0.1667, 0.6667, 0.1636], ["Ga", 0.3333, 1.0, 0.1636], ["Ga", 0.1667, 0.1667, 0.1636], ["Ga", 0.3333, 0.5, 0.1636], ["Ga", 0.5, 0.8333, 0.1636], ["Ga", 0.5, 0.3333, 0.1636], ["Ga", 0.6667, 0.6667, 0.1636], ["Ga", 0.8333, 1.0, 0.1636], ["Ga", 0.6667, 0.1667, 0.1636], ["Ga", 0.8333, 0.5, 0.1636], ["Ga", 0.0, 0.8333, 0.1636], ["Ga", 1.0, 0.3333, 0.1636], ["N", 0.0, 0.5, 0.177], ["N", 0.1667, 0.8333, 0.177], ["N", 0.0, 0.0, 0.177], ["N", 0.1667, 0.3333, 0.177], ["N", 0.3333, 0.6667, 0.177], ["N", 0.3333, 0.1667, 0.177], ["N", 0.5, 0.5, 0.177], ["N", 0.6667, 0.8333, 0.177], ["N", 0.5, 0.0, 0.177], ["N", 0.6667, 0.3333, 0.177], ["N", 0.8333, 0.6667, 0.177], ["N", 0.8333, 0.1667, 0.177], ["Ga", 0.0, 0.5, 0.2181], ["Ga", 0.1667, 0.8333, 0.2181], ["Ga", 0.0, 0.0, 0.2181], ["Ga", 0.1667, 0.3333, 0.2181], ["Ga", 0.3333, 0.6667, 0.2181], ["Ga", 0.3333, 0.1667, 0.2181], ["Ga", 0.5, 0.5, 0.2181], ["Ga", 0.6667, 0.8333, 0.2181], ["Ga", 0.5, 0.0, 0.2181], ["Ga", 0.6667, 0.3333, 0.2181], ["Ga", 0.8333, 0.6667, 0.2181], ["Ga", 0.8333, 0.1667, 0.2181], ["N", 0.1667, 0.6667, 0.2316], ["N", 0.3333, 1.0, 0.2316], ["N", 0.1667, 0.1667, 0.2316], ["N", 0.3333, 0.5, 0.2316], ["N", 0.5, 0.8333, 0.2316], ["N", 0.5, 0.3333, 0.2316], ["N", 0.6667, 0.6667, 0.2316], ["N", 0.8333, 1.0, 0.2316], ["N", 0.6667, 0.1667, 0.2316], ["N", 0.8333, 0.5, 0.2316], ["N", 0.0, 0.8333, 0.2316], ["N", 1.0, 0.3333, 0.2316], ["H", 0.3333, 1.0, 0.253], ["H", 0.1667, 0.1667, 0.253], ["H", 0.3333, 0.5, 0.253], ["H", 0.5, 0.8333, 0.253], ["H", 0.6667, 0.6667, 0.253], ["H", 0.6667, 0.1667, 0.253], ["H", 0.8333, 0.5, 0.253], ["H", 0.0, 0.8333, 0.253], ["H", 1.0, 0.3333, 0.253], ["Sc", 0.0616, 0.9016, 0.888], ["La", 0.0023, 0.3012, 0.8672], ["O", 0.6527, 0.349, 0.6235], ["O", 0.9995, 0.3672, 0.8184], ["O", 0.1681, 0.8249, 0.9601], ["O", 0.9505, 0.8362, 0.8462], ["O", 0.7719, 0.1301, 0.8446], ["O", 0.115, 0.0635, 0.7138], ["Sc", 0.5067, 0.4415, 0.8199], ["O", 0.3019, 0.5452, 0.6844], ["N", 0.5783, 0.7492, 0.9598], ["La", 0.6189, 0.1616, 0.8757], ["O", 0.9192, 0.3911, 0.7365], ["Sc", 0.6594, 0.5145, 0.6407], ["N", 0.568, 0.5175, 0.918], ["N", 0.6157, 0.5181, 0.7846], ["La", 0.0392, 0.142, 0.9327], ["O", 0.987, 0.3334, 0.6871], ["O", 0.6819, 0.1571, 0.6892], ["O", 0.4879, 0.5207, 0.7282], ["N", 0.671, 0.4923, 0.9744], ["Sc", 0.8672, 0.3168, 0.9326], ["La", 0.8228, 0.7434, 0.8003], ["Sc", 0.0978, 0.7638, 0.8347], ["O", 0.4989, 0.9442, 0.8069], ["O", 0.0477, 0.6359, 0.6941], ["O", 0.6774, 0.2899, 0.9209], ["La", 0.3379, 0.2502, 0.7298], ["O", 0.1727, 0.8157, 0.6318], ["O", 0.3968, 0.2674, 0.6853], ["La", 0.7767, 0.4434, 0.7661], ["O", 0.9748, 0.4943, 0.959], ["O", 0.1528, 0.319, 0.7446], ["O", 0.2043, 0.3451, 0.9598], ["O", 0.514, 0.8512, 0.6806], ["O", 0.5866, 0.6089, 0.6707], ["O", 0.2926, 0.2304, 0.8148], ["O", 0.0478, 0.3619, 0.9135], ["Sc", 0.5625, 0.358, 0.9403], ["Sc", 0.6462, 0.5272, 0.705], ["La", 0.4515, 0.7409, 0.829], ["O", 0.833, 0.9876, 0.68], ["N", 0.8289, 0.1754, 0.6304], ["Sc", 0.3581, 0.8372, 0.6528], ["O", 0.6239, 0.627, 0.8424], ["La", 0.1855, 0.0539, 0.6643], ["O", 0.1761, 0.3503, 0.6293], ["O", 0.4822, 0.4777, 0.6226], ["O", 0.4211, 0.0037, 0.907], ["O", 0.8436, 0.8224, 0.8999], ["La", 0.1483, 0.3166, 0.793], ["Sc", 0.5132, 0.618, 0.7677], ["O", 0.9352, 0.9499, 0.962], ["Sc", 0.9962, 0.6641, 0.6538], ["La", 0.4009, 0.0783, 0.7983], ["O", 0.3464, 0.671, 0.6283], ["La", 0.3796, 0.5442, 0.9343], ["O", 0.8373, 0.6744, 0.628], ["Sc", 0.3091, 0.0108, 0.9399], ["O", 0.7554, 0.4786, 0.674], ["O", 0.7932, 0.1033, 0.9026], ["Sc", 0.1089, 0.0423, 0.8308], ["O", 0.1569, 0.9127, 0.8053], ["O", 0.7053, 0.8529, 0.631], ["La", 0.9309, 0.1372, 0.718], ["O", 0.333, 0.1457, 0.6276], ["Sc", 0.2964, 0.8211, 0.8831], ["O", 0.9874, 0.8339, 0.6708], ["Sc", 0.8132, 0.3614, 0.7002], ["O", 0.417, 0.7261, 0.7363], ["O", 0.4735, 0.9968, 0.9626], ["O", 0.3729, 0.5273, 0.7999], ["Sc", 0.3556, 0.5132, 0.6458], ["O", 0.3836, 0.1977, 0.9609], ["La", 0.5135, 0.9832, 0.7232], ["O", 0.3973, 0.0836, 0.7509], ["O", 0.6435, 0.7975, 0.7902], ["O", 0.1654, 0.039, 0.919], ["O", 0.999, 0.5101, 0.6294], ["O", 0.3405, 0.9735, 0.6802], ["Sc", 0.8203, 0.3731, 0.828], ["O", 0.5289, 0.8704, 0.8736], ["La", 0.7391, 0.0579, 0.7939], ["Sc", 0.6988, 0.0097, 0.6537], ["O", 0.3136, 0.7069, 0.9201], ["O", 0.6914, 0.2478, 0.7965], ["O", 0.8401, 0.3795, 0.8706], ["O", 0.5098, 0.9912, 0.6301], ["O", 0.6073, 0.3549, 0.8452], ["La", 0.7826, 0.9385, 0.8672], ["O", 0.2416, 0.7078, 0.846], ["O", 0.9771, 0.0667, 0.805], ["O", 0.6617, 0.3741, 0.7245], ["O", 0.8333, 0.1675, 0.9598], ["N", 0.0767, 0.7281, 0.8983], ["La", 0.7526, 0.5622, 0.8717], ["O", 0.0349, 0.1001, 0.8685], ["O", 0.8941, 0.5817, 0.8245], ["O", 0.729, 0.0508, 0.7448], ["O", 0.9196, 0.6904, 0.7615], ["La", 0.581, 0.94, 0.9307], ["Sc", 0.4834, 0.6752, 0.7016], ["La", 0.1487, 0.5206, 0.7202], ["O", 0.7812, 0.7305, 0.7099], ["La", 0.0126, 0.8075, 0.7213], ["O", 0.2233, 0.9442, 0.86], ["Sc", 0.1186, 0.661, 0.9334], ["La", 0.5316, 0.1945, 0.6581], ["Sc", 0.9979, 0.3393, 0.6452], ["Sc", 0.793, 0.8029, 0.6667], ["La", 0.7646, 0.7176, 0.9423]]}, "structure_after_r2scan": {"lattice_angstrom": [[9.567, 5.524, 0.0], [-9.567, 5.524, 0.0], [0.0, 0.0, 47.627]], "sites_fractional": [["Ga", 0.0, 0.5033, 0.5897], ["Ga", 0.1739, 0.8329, 0.5915], ["Ga", 0.9981, 0.9997, 0.5813], ["Ga", 0.1661, 0.3337, 0.5897], ["Ga", 0.3342, 0.6667, 0.5913], ["Ga", 0.3334, 0.1629, 0.5892], ["Ga", 0.4998, 0.4976, 0.5871], ["Ga", 0.6693, 0.8335, 0.5926], ["Ga", 0.5011, 0.9982, 0.5913], ["Ga", 0.6664, 0.3335, 0.5893], ["Ga", 0.8333, 0.668, 0.5889], ["Ga", 0.8305, 0.1687, 0.5904], ["N", 0.1689, 0.6667, 0.576], ["N", 0.3351, 0.997, 0.576], ["N", 0.167, 0.1681, 0.5757], ["N", 0.3319, 0.4994, 0.576], ["N", 0.5028, 0.8324, 0.5774], ["N", 0.4975, 0.3297, 0.575], ["N", 0.668, 0.6692, 0.5759], ["N", 0.8313, 0.0001, 0.5754], ["N", 0.6628, 0.1655, 0.5758], ["N", 0.8334, 0.5016, 0.5756], ["N", 0.0048, 0.8339, 0.5766], ["N", 0.0013, 0.3357, 0.5761], ["Ga", 0.1674, 0.6664, 0.5353], ["Ga", 0.3342, 0.999, 0.5353], ["Ga", 0.1691, 0.1694, 0.5339], ["Ga", 0.3329, 0.5007, 0.535], ["Ga", 0.5004, 0.8333, 0.5359], ["Ga", 0.5002, 0.3327, 0.5345], ["Ga", 0.6669, 0.6679, 0.535], ["Ga", 0.8301, 0.9999, 0.5343], ["Ga", 0.6653, 0.1662, 0.5352], ["Ga", 0.8333, 0.4995, 0.5348], ["Ga", 0.0012, 0.8312, 0.5343], ["Ga", 0.0001, 0.3339, 0.5352], ["N", 0.0, 0.5, 0.5211], ["N", 0.1667, 0.8333, 0.5211], ["N", 0.0, 0.0, 0.5211], ["N", 0.1667, 0.3333, 0.5211], ["N", 0.3333, 0.6667, 0.5211], ["N", 0.3333, 0.1667, 0.5211], ["N", 0.5, 0.5, 0.5211], ["N", 0.6667, 0.8333, 0.5211], ["N", 0.5, 0.0, 0.5211], ["N", 0.6667, 0.3333, 0.5211], ["N", 0.8333, 0.6667, 0.5211], ["N", 0.8333, 0.1667, 0.5211], ["Ga", 0.0, 0.5, 0.48], ["Ga", 0.1667, 0.8333, 0.48], ["Ga", 0.0, 0.0, 0.48], ["Ga", 0.1667, 0.3333, 0.48], ["Ga", 0.3333, 0.6667, 0.48], ["Ga", 0.3333, 0.1667, 0.48], ["Ga", 0.5, 0.5, 0.48], ["Ga", 0.6667, 0.8333, 0.48], ["Ga", 0.5, 0.0, 0.48], ["Ga", 0.6667, 0.3333, 0.48], ["Ga", 0.8333, 0.6667, 0.48], ["Ga", 0.8333, 0.1667, 0.48], ["N", 0.1667, 0.6667, 0.4666], ["N", 0.3333, 1.0, 0.4666], ["N", 0.1667, 0.1667, 0.4666], ["N", 0.3333, 0.5, 0.4666], ["N", 0.5, 0.8333, 0.4666], ["N", 0.5, 0.3333, 0.4666], ["N", 0.6667, 0.6667, 0.4666], ["N", 0.8333, 1.0, 0.4666], ["N", 0.6667, 0.1667, 0.4666], ["N", 0.8333, 0.5, 0.4666], ["N", 0.0, 0.8333, 0.4666], ["N", 1.0, 0.3333, 0.4666], ["Ga", 0.1667, 0.6667, 0.4255], ["Ga", 0.3333, 1.0, 0.4255], ["Ga", 0.1667, 0.1667, 0.4255], ["Ga", 0.3333, 0.5, 0.4255], ["Ga", 0.5, 0.8333, 0.4255], ["Ga", 0.5, 0.3333, 0.4255], ["Ga", 0.6667, 0.6667, 0.4255], ["Ga", 0.8333, 1.0, 0.4255], ["Ga", 0.6667, 0.1667, 0.4255], ["Ga", 0.8333, 0.5, 0.4255], ["Ga", 0.0, 0.8333, 0.4255], ["Ga", 1.0, 0.3333, 0.4255], ["N", 0.0, 0.5, 0.4121], ["N", 0.1667, 0.8333, 0.4121], ["N", 0.0, 0.0, 0.4121], ["N", 0.1667, 0.3333, 0.4121], ["N", 0.3333, 0.6667, 0.4121], ["N", 0.3333, 0.1667, 0.4121], ["N", 0.5, 0.5, 0.4121], ["N", 0.6667, 0.8333, 0.4121], ["N", 0.5, 0.0, 0.4121], ["N", 0.6667, 0.3333, 0.4121], ["N", 0.8333, 0.6667, 0.4121], ["N", 0.8333, 0.1667, 0.4121], ["Ga", 0.0, 0.5, 0.371], ["Ga", 0.1667, 0.8333, 0.371], ["Ga", 0.0, 0.0, 0.371], ["Ga", 0.1667, 0.3333, 0.371], ["Ga", 0.3333, 0.6667, 0.371], ["Ga", 0.3333, 0.1667, 0.371], ["Ga", 0.5, 0.5, 0.371], ["Ga", 0.6667, 0.8333, 0.371], ["Ga", 0.5, 0.0, 0.371], ["Ga", 0.6667, 0.3333, 0.371], ["Ga", 0.8333, 0.6667, 0.371], ["Ga", 0.8333, 0.1667, 0.371], ["N", 0.1667, 0.6667, 0.3575], ["N", 0.3333, 1.0, 0.3575], ["N", 0.1667, 0.1667, 0.3575], ["N", 0.3333, 0.5, 0.3575], ["N", 0.5, 0.8333, 0.3575], ["N", 0.5, 0.3333, 0.3575], ["N", 0.6667, 0.6667, 0.3575], ["N", 0.8333, 1.0, 0.3575], ["N", 0.6667, 0.1667, 0.3575], ["N", 0.8333, 0.5, 0.3575], ["N", 0.0, 0.8333, 0.3575], ["N", 1.0, 0.3333, 0.3575], ["H", 0.3333, 1.0, 0.3361], ["H", 0.1667, 0.1667, 0.3361], ["H", 0.3333, 0.5, 0.3361], ["H", 0.5, 0.8333, 0.3361], ["H", 0.6667, 0.6667, 0.3361], ["H", 0.6667, 0.1667, 0.3361], ["H", 0.8333, 0.5, 0.3361], ["H", 0.0, 0.8333, 0.3361], ["H", 1.0, 0.3333, 0.3361], ["Ga", 0.0024, 0.4946, 0.9973], ["Ga", 0.1666, 0.8286, 0.9994], ["Ga", 0.9807, 0.9812, 0.9998], ["Ga", 0.1695, 0.3294, 0.9985], ["Ga", 0.3612, 0.6738, 0.9975], ["Ga", 0.3338, 0.1686, 0.9998], ["Ga", 0.5167, 0.5033, 0.0002], ["Ga", 0.6511, 0.8273, 0.0004], ["Ga", 0.4956, 0.0051, 0.9997], ["Ga", 0.6682, 0.3496, 0.0015], ["Ga", 0.8225, 0.6466, 0.0032], ["Ga", 0.831, 0.1669, 0.9983], ["N", 0.1764, 0.6622, 0.01], ["N", 0.3274, 0.9994, 0.0135], ["N", 0.1574, 0.155, 0.0116], ["N", 0.3406, 0.4972, 0.0119], ["N", 0.499, 0.8438, 0.0154], ["N", 0.4945, 0.33, 0.0157], ["N", 0.6704, 0.6733, 0.0154], ["N", 0.8219, 0.9969, 0.0133], ["N", 0.6658, 0.1748, 0.0115], ["N", 0.8446, 0.4961, 0.0158], ["N", 0.9944, 0.8207, 0.0128], ["N", 0.0029, 0.3306, 0.0121], ["Ga", 0.1684, 0.6653, 0.0528], ["Ga", 0.3327, 0.0002, 0.0542], ["Ga", 0.1655, 0.1652, 0.0535], ["Ga", 0.3342, 0.4997, 0.0536], ["Ga", 0.4995, 0.8346, 0.0552], ["Ga", 0.4988, 0.3327, 0.0555], ["Ga", 0.6668, 0.668, 0.0557], ["Ga", 0.8312, 0.9998, 0.0541], ["Ga", 0.6667, 0.1676, 0.0535], ["Ga", 0.8354, 0.4992, 0.0558], ["Ga", 0.9998, 0.832, 0.0542], ["Ga", 0.0003, 0.3333, 0.0535], ["N", 0.0, 0.5, 0.068], ["N", 0.1667, 0.8333, 0.068], ["N", 0.0, 0.0, 0.068], ["N", 0.1667, 0.3333, 0.068], ["N", 0.3333, 0.6667, 0.068], ["N", 0.3333, 0.1667, 0.068], ["N", 0.5, 0.5, 0.068], ["N", 0.6667, 0.8333, 0.068], ["N", 0.5, 0.0, 0.068], ["N", 0.6667, 0.3333, 0.068], ["N", 0.8333, 0.6667, 0.068], ["N", 0.8333, 0.1667, 0.068], ["Ga", 0.0, 0.5, 0.1091], ["Ga", 0.1667, 0.8333, 0.1091], ["Ga", 0.0, 0.0, 0.1091], ["Ga", 0.1667, 0.3333, 0.1091], ["Ga", 0.3333, 0.6667, 0.1091], ["Ga", 0.3333, 0.1667, 0.1091], ["Ga", 0.5, 0.5, 0.1091], ["Ga", 0.6667, 0.8333, 0.1091], ["Ga", 0.5, 0.0, 0.1091], ["Ga", 0.6667, 0.3333, 0.1091], ["Ga", 0.8333, 0.6667, 0.1091], ["Ga", 0.8333, 0.1667, 0.1091], ["N", 0.1667, 0.6667, 0.1225], ["N", 0.3333, 1.0, 0.1225], ["N", 0.1667, 0.1667, 0.1225], ["N", 0.3333, 0.5, 0.1225], ["N", 0.5, 0.8333, 0.1225], ["N", 0.5, 0.3333, 0.1225], ["N", 0.6667, 0.6667, 0.1225], ["N", 0.8333, 1.0, 0.1225], ["N", 0.6667, 0.1667, 0.1225], ["N", 0.8333, 0.5, 0.1225], ["N", 0.0, 0.8333, 0.1225], ["N", 1.0, 0.3333, 0.1225], ["Ga", 0.1667, 0.6667, 0.1636], ["Ga", 0.3333, 1.0, 0.1636], ["Ga", 0.1667, 0.1667, 0.1636], ["Ga", 0.3333, 0.5, 0.1636], ["Ga", 0.5, 0.8333, 0.1636], ["Ga", 0.5, 0.3333, 0.1636], ["Ga", 0.6667, 0.6667, 0.1636], ["Ga", 0.8333, 1.0, 0.1636], ["Ga", 0.6667, 0.1667, 0.1636], ["Ga", 0.8333, 0.5, 0.1636], ["Ga", 0.0, 0.8333, 0.1636], ["Ga", 1.0, 0.3333, 0.1636], ["N", 0.0, 0.5, 0.177], ["N", 0.1667, 0.8333, 0.177], ["N", 0.0, 0.0, 0.177], ["N", 0.1667, 0.3333, 0.177], ["N", 0.3333, 0.6667, 0.177], ["N", 0.3333, 0.1667, 0.177], ["N", 0.5, 0.5, 0.177], ["N", 0.6667, 0.8333, 0.177], ["N", 0.5, 0.0, 0.177], ["N", 0.6667, 0.3333, 0.177], ["N", 0.8333, 0.6667, 0.177], ["N", 0.8333, 0.1667, 0.177], ["Ga", 0.0, 0.5, 0.2181], ["Ga", 0.1667, 0.8333, 0.2181], ["Ga", 0.0, 0.0, 0.2181], ["Ga", 0.1667, 0.3333, 0.2181], ["Ga", 0.3333, 0.6667, 0.2181], ["Ga", 0.3333, 0.1667, 0.2181], ["Ga", 0.5, 0.5, 0.2181], ["Ga", 0.6667, 0.8333, 0.2181], ["Ga", 0.5, 0.0, 0.2181], ["Ga", 0.6667, 0.3333, 0.2181], ["Ga", 0.8333, 0.6667, 0.2181], ["Ga", 0.8333, 0.1667, 0.2181], ["N", 0.1667, 0.6667, 0.2316], ["N", 0.3333, 1.0, 0.2316], ["N", 0.1667, 0.1667, 0.2316], ["N", 0.3333, 0.5, 0.2316], ["N", 0.5, 0.8333, 0.2316], ["N", 0.5, 0.3333, 0.2316], ["N", 0.6667, 0.6667, 0.2316], ["N", 0.8333, 1.0, 0.2316], ["N", 0.6667, 0.1667, 0.2316], ["N", 0.8333, 0.5, 0.2316], ["N", 0.0, 0.8333, 0.2316], ["N", 1.0, 0.3333, 0.2316], ["H", 0.3333, 1.0, 0.253], ["H", 0.1667, 0.1667, 0.253], ["H", 0.3333, 0.5, 0.253], ["H", 0.5, 0.8333, 0.253], ["H", 0.6667, 0.6667, 0.253], ["H", 0.6667, 0.1667, 0.253], ["H", 0.8333, 0.5, 0.253], ["H", 0.0, 0.8333, 0.253], ["H", 1.0, 0.3333, 0.253], ["Sc", 0.038, 0.8914, 0.8889], ["La", 0.9613, 0.2504, 0.8657], ["O", 0.6528, 0.349, 0.6274], ["O", 0.9852, 0.3372, 0.8177], ["O", 0.1644, 0.8317, 0.9606], ["O", 0.9224, 0.8107, 0.8443], ["O", 0.748, 0.0699, 0.8452], ["O", 0.1184, 0.0735, 0.7112], ["Sc", 0.4839, 0.4387, 0.8238], ["O", 0.3098, 0.5312, 0.6863], ["N", 0.5142, 0.7124, 0.9662], ["La", 0.5982, 0.1328, 0.8704], ["O", 0.9047, 0.4129, 0.7338], ["Sc", 0.672, 0.52, 0.646], ["N", 0.5381, 0.5042, 0.9188], ["N", 0.6055, 0.5126, 0.7887], ["La", 0.0121, 0.12, 0.9336], ["O", 0.9771, 0.3375, 0.6866], ["O", 0.6708, 0.1536, 0.6859], ["O", 0.5223, 0.5549, 0.7311], ["N", 0.6736, 0.4975, 0.9735], ["Sc", 0.8508, 0.3034, 0.9297], ["La", 0.8319, 0.7456, 0.7946], ["Sc", 0.0781, 0.7543, 0.8333], ["O", 0.4813, 0.9472, 0.8086], ["O", 0.1211, 0.6861, 0.6871], ["O", 0.6878, 0.3375, 0.9165], ["La", 0.3484, 0.2736, 0.725], ["O", 0.1805, 0.8098, 0.6297], ["O", 0.3577, 0.2766, 0.6784], ["La", 0.7334, 0.4169, 0.7631], ["O", 0.9737, 0.4868, 0.9582], ["O", 0.1514, 0.3208, 0.7427], ["O", 0.1867, 0.3268, 0.9599], ["O", 0.5203, 0.8515, 0.6805], ["O", 0.6131, 0.6212, 0.6755], ["O", 0.2714, 0.217, 0.8162], ["O", 0.0354, 0.3368, 0.9114], ["Sc", 0.5542, 0.3568, 0.9413], ["Sc", 0.6997, 0.5876, 0.7114], ["La", 0.4275, 0.7362, 0.8296], ["O", 0.8736, 0.0276, 0.6723], ["N", 0.8256, 0.1786, 0.6285], ["Sc", 0.3395, 0.8242, 0.6566], ["O", 0.5826, 0.6151, 0.8489], ["La", 0.145, 0.0964, 0.6606], ["O", 0.1676, 0.3332, 0.6299], ["O", 0.4989, 0.4928, 0.6254], ["O", 0.4059, 0.999, 0.906], ["O", 0.822, 0.8212, 0.9033], ["La", 0.1394, 0.3017, 0.7913], ["Sc", 0.5097, 0.6127, 0.7717], ["O", 0.9085, 0.9284, 0.9638], ["Sc", 0.0071, 0.6732, 0.6527], ["La", 0.3849, 0.0797, 0.7974], ["O", 0.3379, 0.6563, 0.6302], ["La", 0.3249, 0.5062, 0.9303], ["O", 0.8351, 0.6756, 0.628], ["Sc", 0.2996, 0.012, 0.9395], ["O", 0.8129, 0.5368, 0.6784], ["O", 0.7513, 0.1175, 0.904], ["Sc", 0.0926, 0.0293, 0.8311], ["O", 0.1355, 0.9023, 0.8036], ["O", 0.7016, 0.8575, 0.6306], ["La", 0.9213, 0.1258, 0.7167], ["O", 0.3063, 0.1321, 0.6266], ["Sc", 0.2681, 0.8099, 0.8829], ["O", 0.0021, 0.8529, 0.6674], ["Sc", 0.7992, 0.3596, 0.6981], ["O", 0.3921, 0.7275, 0.7332], ["O", 0.4701, 0.9963, 0.9615], ["O", 0.3577, 0.5182, 0.8017], ["Sc", 0.3494, 0.4967, 0.6475], ["O", 0.3792, 0.1958, 0.9612], ["La", 0.5022, 0.9816, 0.7215], ["O", 0.4001, 0.1099, 0.7503], ["O", 0.6357, 0.7929, 0.7932], ["O", 0.1499, 0.0315, 0.9195], ["O", 0.9959, 0.5085, 0.6286], ["O", 0.3488, 0.9749, 0.6835], ["Sc", 0.8404, 0.3907, 0.8233], ["O", 0.4976, 0.8528, 0.8745], ["La", 0.7287, 0.0494, 0.7943], ["Sc", 0.694, 0.0194, 0.653], ["O", 0.2908, 0.6978, 0.9202], ["O", 0.6867, 0.2469, 0.7987], ["O", 0.8171, 0.3565, 0.8638], ["O", 0.4976, 0.9863, 0.631], ["O", 0.5591, 0.3388, 0.8494], ["La", 0.7476, 0.8709, 0.8627], ["O", 0.2177, 0.6986, 0.8461], ["O", 0.9635, 0.0508, 0.8033], ["O", 0.6339, 0.3726, 0.7182], ["O", 0.8329, 0.1672, 0.9596], ["N", 0.0589, 0.7221, 0.899], ["La", 0.699, 0.5096, 0.8786], ["O", 0.0072, 0.0635, 0.8688], ["O", 0.9105, 0.5872, 0.8123], ["O", 0.7261, 0.055, 0.7442], ["O", 0.8654, 0.6665, 0.7494], ["La", 0.5438, 0.9127, 0.9278], ["Sc", 0.4856, 0.6795, 0.7025], ["La", 0.1453, 0.5237, 0.7183], ["O", 0.814, 0.8031, 0.7081], ["La", 0.0399, 0.8315, 0.7158], ["O", 0.1953, 0.9335, 0.8596], ["Sc", 0.1028, 0.6637, 0.9352], ["La", 0.4921, 0.1772, 0.6581], ["Sc", 0.9903, 0.3377, 0.6448], ["Sc", 0.8044, 0.8227, 0.6653], ["La", 0.7182, 0.7046, 0.9444]]}, "definitions": "The barrier for holes is the channel's valence edge less the insulator's, and that for electrons is the insulator's conduction edge less the channel's. By our own rule, the glass's valence edge passes over one filled level for every 20 anions, which in oxides usually puts it 0.2 to 0.7 eV under the highest, and with nitrogen can put it further. Its conduction edge passes over up to as many empty levels that are spread over fewer than ten atoms.", "run_times": ["r²SCAN and HSE06 on the channel's crystal (4 atoms): 11 s on 16 vCPUs (Intel Xeon).", "melt, quench and vibrations of the glass with PET-MAD, 6 runs (97 atoms): 1,010 to 1,946 s each on 4 vCPUs (AMD EPYC, Intel Xeon).", "r²SCAN relaxation of the glass in the DFT code, 6 runs (97 atoms): 165 to 887 s each on 16 vCPUs (Intel Xeon).", "levels of the glass in the DFT code, once with HSE06 and twice with dielectric-dependent PBE0, 6 runs (97 atoms): 393 to 632 s each on 16 vCPUs (Intel Xeon).", "melt and quench of the insulator on the channel with PET-MAD, 10 runs (279 atoms): 744 to 1,573 s each on 16 vCPUs (AMD EPYC, Intel Xeon).", "r²SCAN relaxation of the stack in the DFT code, 10 runs (369 atoms): 526 to 1,465 s each on 16 vCPUs (AMD EPYC, Intel Xeon)."]}